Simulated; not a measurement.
{"formula": "MnPdAs", "space_group": "P-62m", "property": "phonon spectrum", "method": {"name": "harmonic phonons by finite displacements in r²SCAN", "program": "The DFT code for the forces and phonopy 4.13 for the interpolation, with our own scripts for the force constants and sums", "known_error": "In our tests on crystals that r²SCAN makes magnetic metals, the highest optical frequency at Γ, without any longitudinal shift, was typically 4% from the measured one and at worst 19% (12 crystals), but it gave a stable ferromagnet (hcp Co) a large imaginary mode in two programs."}, "notes": ["The force constants are from frozen waves at 6 distinct wavevectors, on a superlattice that is at least 13 Å across. The softest waves were calculated again with more k-points.", "The electrons are smeared by 0.15 eV, which weakens any anomaly that comes from the Fermi surface.", "The sums over the modes are given whether or not the crystal survives to each temperature, and leave out anharmonicity, thermal expansion, the electrons' part and the spins' part.", "The k-points can move a metal's low modes far: in our tests a denser mesh raised one by half in one metal, and made a large imaginary one real in another.", "An instability that the Fermi surface causes between the calculated wavevectors could be missed, as could a weak one to a uniform strain.", "The Debye temperature is that of a Debye spectrum with the same mean frequency, and can lie far from the usual one, which rests on the sound waves.", "The dispersion's lines are in the reciprocal axes of the conventional cell, and run from Γ up to the wave that doubles the primitive cell. A point with * is interpolated, which is least sure for the lowest branches, and can make a real mode imaginary.", "The remaining notes are on the crystal's structure and ground state.", "A non-collinear magnetic order, of which none was calculated, may be lower.", "r²SCAN can give a metal moments that are too large, or that the real one lacks, and can choose the wrong order.", "r²SCAN's large moments on Mn made several metals' volumes over 5% too large in our tests."], "caution": "Some of these results are doubtful; see the notes after them.", "values": {"has_imaginary_modes": null, "highest_frequency_cm-1": 240, "optical_frequencies_at_gamma_cm-1": [32, 32, 51, 63, 63, 101, 102, 108, 108, 118, 118, 120, 130, 130, 156, 161, 168, 181, 181, 200, 212, 212, 223, 223], "frequencies_at_zone_boundary_cm-1": {"M": [10, 30, 47, 53, 57, 58, 65, 81, 98, 103, 107, 109, 111, 125, 130, 132, 138, 147, 152, 159, 179, 183, 199, 213, 216, 216, 220], "L": [27, 36, 49, 61, 66, 72, 86, 86, 91, 108, 113, 117, 118, 121, 132, 141, 147, 155, 157, 158, 168, 172, 207, 211, 222, 224, 238], "A": [43, 43, 43, 43, 61, 76, 91, 91, 97, 107, 107, 114, 114, 118, 123, 128, 128, 149, 166, 166, 167, 168, 207, 207, 231, 231, 240]}, "dispersion_cm-1": {"(ζ, 0, 0)": {"ζ = 0": [0, 0, 0, 32, 32, 51, 63, 63, 101, 102, 108, 108, 119, 119, 120, 130, 130, 156, 161, 168, 181, 181, 200, 212, 212, 223, 223], "ζ = 1/4*": [13, 22, 40, 41, 55, 60, 61, 64, 93, 102, 107, 108, 118, 122, 123, 130, 138, 151, 157, 165, 180, 182, 199, 213, 215, 219, 221], "ζ = 1/2": [10, 30, 47, 53, 57, 58, 65, 81, 98, 103, 107, 109, 111, 125, 130, 132, 138, 147, 152, 159, 179, 183, 199, 213, 216, 216, 220]}, "(ζ, ζ, 0)": {"ζ = 0": [0, 0, 0, 32, 32, 51, 63, 63, 101, 102, 108, 108, 119, 119, 120, 130, 130, 156, 161, 168, 181, 181, 200, 212, 212, 223, 223], "ζ = 1/3*": [4, 36, 53, 53, 57, 57, 73, 73, 99, 99, 104, 112, 120, 120, 129, 141, 141, 141, 154, 154, 181, 181, 198, 212, 216, 216, 220], "ζ = 1/2": [10, 30, 47, 53, 57, 58, 65, 81, 98, 103, 107, 109, 111, 125, 130, 132, 138, 147, 152, 159, 179, 183, 199, 213, 216, 216, 220]}, "(0, 0, ζ)": {"ζ = 0": [0, 0, 0, 32, 32, 51, 63, 63, 101, 102, 108, 108, 119, 119, 120, 130, 130, 156, 161, 168, 181, 181, 200, 212, 212, 223, 223], "ζ = 1/4": [24, 24, 36, 36, 58, 74, 74, 95, 97, 103, 110, 110, 115, 115, 117, 129, 129, 146, 154, 171, 173, 173, 210, 210, 219, 227, 227], "ζ = 1/2": [43, 43, 43, 43, 61, 76, 91, 91, 97, 107, 107, 114, 114, 118, 123, 128, 128, 149, 166, 166, 167, 168, 207, 207, 231, 231, 240]}}, "density_of_states": {"bin_width_cm-1": 20, "percent_of_modes": [1, 8, 8, 8, 8, 17, 12, 11, 9, 1, 11, 7, 0]}, "mean_frequency_cm-1": 126, "mean_frequency_by_element_cm-1": {"Mn": 127, "Pd": 94, "As": 157}, "debye_temperature_of_the_mean_frequency_K": 242, "widest_gap_cm-1": 15, "branch_groups": [{"branches": 22, "range_cm-1": [0, 183], "kinetic_energy_percent": {"Mn": 40, "Pd": 36, "As": 24}}, {"branches": 5, "range_cm-1": [198, 240], "kinetic_energy_percent": {"As": 76, "Pd": 21}}], "zero_point_energy_meV_per_atom": 23.4, "vibrational_free_energy_meV_per_atom": {"50 K": 22, "100 K": 16, "200 K": -11, "298 K": -48, "600 K": -208, "1000 K": -479}, "vibrational_entropy_J_per_K_mol_atoms": {"50 K": 7.1, "100 K": 17.4, "200 K": 32.1, "298 K": 41.5, "600 K": 58.6, "1000 K": 71.3}, "isochoric_heat_capacity_J_per_K_mol_atoms": {"50 K": 10.7, "100 K": 18.7, "200 K": 23.0, "298 K": 24.0, "600 K": 24.7, "1000 K": 24.9}, "isochoric_specific_heat_at_298_K_J_per_g_K": 0.305, "mean_on_site_force_constant_N_per_m": {"Mn": 55, "Pd": 77, "As": 128}, "rms_displacement_along_one_axis_at_298_K_Å": null, "rms_displacement_along_one_axis_at_0_K_Å": null, "rms_displacement_by_axis_at_298_K_Å": null}, "structure": {"cell": {"a": 6.66, "c": 3.781}, "sites": [["Mn", "3f", 0.4046, 0, 0], ["Pd", "3g", 0.7376, 0, 0.5], ["As", "1a", 0, 0, 0], ["As", "2d", "1/3", "2/3", 0.5]], "relaxed_in": "r²SCAN", "starting_structure": "a calculated one from the Materials Project"}, "ground_state": {"method": "r²SCAN", "program": "dft", "energy_above_hull_meV_per_atom": 30, "magnetic_order": "ferromagnetic", "kind_of_order_is_decided_in_this_method": false}, "notes_on_the_results": {"notes": ["The zone's boundary is listed only where a wave doubles the cell. The softest mode there has 83% of its kinetic energy on Pd and 14% on As, and moves the atoms mostly along c. Pd moves furthest.", "A mode at Γ or on the zone's boundary is too soft, beside the calculation's noise, to be sure of its frequency or that it's real, so the displacements are unsettled and may be far off, and the sums at 50 to 200 K are less sure than the rest.", "The forces are those of its calculated ferromagnetic order at 0 K.", "The remaining notes are on the crystal's structure and ground state.", "The magnetic order is undecided, since the lowest states are too close to rank with confidence."]}, "run_times": {"this_property": ["r²SCAN single point, 58 runs (spin-polarised): from 26 s (9 atoms, 1,024 k-points) to 13 min (36 atoms, 256 k-points) on 16 vCPUs (AMD EPYC), summing to 5.5 h.", "phonopy, phonon spectrum and thermal properties from given force constants (9 atoms): 2 s on 4 vCPUs (AMD EPYC).", "phonopy, phonon density of states from given force constants (9 atoms): 2 s on 4 vCPUs (AMD EPYC).", "phonopy, phonon dispersion from given force constants (9 atoms): 1 s on 4 vCPUs (AMD EPYC).", "Together these used 88 vCPU-hours."]}}